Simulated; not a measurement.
{"formula": "SrTb2O4", "space_group": "Pnma", "property": "relaxed structure and formation energy", "method": {"name": "r²SCAN", "program": "our DFT code", "known_error": "On compounds of trivalent lanthanides with 4f in the core in our tests, it missed measured volumes by 1.5% and five formation enthalpies by 0.1 eV per atom on average. Its competing phases and elements may have used any of our builds. Put on one zero, their energies agreed within 0.13 meV per atom in nine of ten, but about one magnetic run in fifty ended in another state."}, "notes": ["The hull is built from a list of measured and predicted phases of these elements, in the same method. Most of those were relaxed by a learned potential and then loosely by DFT, which in a few left the potential's cell as it was.", "A label such as Tb1 counts that element's sites, in the structure's order.", "Our list of phases has no other structure of this formula, so none was compared.", "Tb is calculated as trivalent, with its 4f electrons held in the core, so their moment and levels are left out. Its PAW file is pslibrary's, regenerated with an added f projector that was set by agreement with VASP.", "Holding 4f in the core leaves false steps in formation energy from one lanthanide to the next. In our tests against measurement, and relative to La₂O₃, the sesquioxides in plain r²SCAN are bound too weakly by 0.4 eV for each Pr, 0.25 for Nd and 0.1 for Sm, and too strongly by up to 0.1 for Tb to Er and 0.2 for Tm. Gd's and Lu's, with 4f in the valence, are 0.15 and 0.2 too weak on that scale. The steps are smaller in alloys. The energy above the hull mostly cancels these steps. A frozen 4f shell overstates the lanthanides' contraction. In our r²SCAN tests against measured cells, insulators' volumes were typically 2% too large with Pr or Nd and 1 to 2% too small with Dy to Tm, against 0.5% too large with Y, La or Lu. Tb's filled 4f level can really lie above the anions' bands, and narrow the gap greatly. Tb₂O₃'s measured optical gap is 3.8 eV (quoted by Gillen et al., arXiv:1208.0503), while in our test HSE06 gave 5.1 with Tb's 4f shell frozen.", "The gap in r²SCAN is usually too narrow, unless a real 4f level lies inside it."], "structure": {"cell": {"a": 10.082, "b": 3.433, "c": 11.969}, "sites": [["Sr", "4c", 0.2486, 0.25, 0.1494], ["Tb", "4c", 0.0799, 0.25, 0.3885], ["Tb", "4c", 0.0756, 0.25, 0.8885], ["O", "4c", 0.0734, 0.25, 0.5784], ["O", "4c", 0.287, 0.25, 0.8229], ["O", "4c", 0.3722, 0.25, 0.5191], ["O", "4c", 0.4878, 0.25, 0.2837]], "relaxed_in": "r²SCAN", "before_relaxation": {"source": "a measured one from the Crystallography Open Database", "space_group": "Pnma", "cell": {"a": 10.1, "b": 3.45, "c": 11.98}, "sites": [["Sr", "4c", 0.249, 0.25, 0.149], ["Tb", "4c", 0.077, 0.25, 0.388], ["Tb", "4c", 0.078, 0.25, 0.892], ["O", "4c", 0.101, 0.25, 0.57], ["O", "4c", 0.305, 0.25, 0.803], ["O", "4c", 0.368, 0.25, 0.516], ["O", "4c", 0.489, 0.25, 0.282]]}}, "values": {"formation_energy_eV_per_atom": -3.62, "energy_above_hull_meV_per_atom": 0, "band_gap_eV": 4.17, "gap_is_direct": true, "least_direct_gap_eV": 4.17, "density_g_per_cm3": 7.53, "volume_Å3_per_atom": 14.79, "magnetic_order_without_4f_moments": "none", "dimensions_of_bonding": 3, "is_polar": false, "nearest_neighbours_Å": {"Tb–O": 2.22, "Sr–O": 2.62}, "neighbours": {"Sr": "8 O at 2.62 to 2.90 Å", "Tb1 and Tb2": "6 O at 2.22 to 2.38 Å [TbO₆ octahedron, angles 79 to 111°]", "O1 and O2": "3 Tb at 2.27 to 2.34 Å and 2 Sr at 2.62 to 2.72 Å", "O3": "3 Tb (1 at 2.33 and 2 at 2.38 Å) and 2 Sr at 2.62 Å", "O4": "3 Tb (2 at 2.22 and 1 at 2.26 Å) and 2 Sr at 2.75 and 2.90 Å"}, "shortest_distances_of_other_pairs_Å": {"Sr–Tb": 3.33, "Sr–Sr": 3.43, "Tb–Tb": 3.43}, "lowest_mixture_of_other_formulas": [{"formula": "Tb2O3", "space_group": "Ia-3", "share_of_atoms": 0.714, "formation_energy_eV_per_atom": -3.871, "structure_is_from": "the Materials Project"}, {"formula": "SrO", "space_group": "Fm-3m", "share_of_atoms": 0.286, "formation_energy_eV_per_atom": -2.976, "structure_is_from": "the Materials Project"}], "energy_above_that_mixture_meV_per_atom": -5}, "measured": ["Measured at an unlisted temperature: a = 10.100 Å, b = 3.450 Å and c = 11.980 Å (Paletta and Müller-Buschbaum, Journal of Inorganic and Nuclear Chemistry, 1968; COD 2002288). The relaxed volume is 0.8% smaller. In the measured cell, the relaxed fractional coordinates put every atom within 0.30 Å of its measured place.", "Measured: volume 14.91 Å³/atom (diffraction)."], "notes_on_the_results": {"notes": ["DFT reaches this structure both by itself and after a learned potential has taken the relaxation's first steps. No distortion of lower symmetry was looked for, except any that an order of spins or orbitals brings, so the crystal may be unstable against one.", "Through its 8 O, Sr shares faces with 2 Sr and 2 Tb, edges with 5 Tb, and corners with 2 Sr and 8 Tb. Through its 6 O, Tb1 shares faces with 2 Sr, edges with 4 Tb, and corners with 6 Sr and 4 Tb (Tb–O–Tb 115 to 129°). Through its 6 O, Tb2 shares edges with 5 Sr and 4 Tb, and corners with 2 Sr and 4 Tb (Tb–O–Tb 115 to 129°).", "The formation energy is relative to fcc Sr (ferromagnetic in r²SCAN, unlike the real metal; the moments lower that metal by about 8 meV per Sr atom), hcp Tb (taken without spin, though weak 5d moments would lower that metal by about 20 meV per atom in r²SCAN with 4f frozen) and O₂ molecules.", "The relaxed crystal is itself among the listed phases, one from the Materials Project, and the Materials Project or the COD lists a sample in its space group.", "No moments survive from a start with parallel spins.", "The band gap is direct, at Γ."]}, "run_times": {"relaxation_and_ground_state": ["The learned potential PET-OMat, first guess at the structure, which DFT may not use (28 atoms): 9 s on 4 vCPUs (AMD EPYC).", "Our DFT code, r²SCAN single point, 2 runs (28 atoms, 24 k-points, spin-polarised): 33 to 35 s each on 4 vCPUs (AMD EPYC).", "Our DFT code, r²SCAN single point (28 atoms, 96 k-points): 12 s on 16 vCPUs (AMD EPYC).", "Our DFT code, r²SCAN relaxation, 2 runs (28 atoms, 5 steps): 10 s (20 k-points) and 13 s (24 k-points) on 16 vCPUs (AMD EPYC).", "Our DFT code, r²SCAN single point with band energies (28 atoms, 24 k-points, bands at 66 k-points): 19 s on 16 vCPUs (AMD EPYC).", "Our DFT code, r²SCAN single point with band energies (28 atoms, 24 k-points, bands at 4 k-points): 20 s on 4 vCPUs (AMD EPYC).", "Together these used 21 vCPU-minutes."]}}